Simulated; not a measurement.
{"formula": "BaBiO(BO3)", "space_group": "Pnma", "property": "vacancy", "of": {"defect": "Bi vacancy", "charge": 0}, "method": {"name": "r²SCAN supercell, relaxed in a fixed cell", "program": "dft", "known_error": "In 25 pure metals the vacancy's energy was 0.3 eV from the measured one on average and up to 1.1 eV off, and five vacancies other than O's in compounds with a gap were 0.2 to 1.1 eV too low; no alloy or metallic compound was checked, and of magnetic compounds only two oxides, whose O vacancies were 0.3 and 0.9 eV too high."}, "notes": ["It is in a supercell of 84 atoms that repeats every 10.1 Å.", "In the compound the chemical potential of Bi is at most its element's, and wherever it is lower, the vacancy costs less by as much.", "Only the neutral defect was calculated, though in a crystal with a gap a charged one may cost less.", "The values leave out spin–orbit coupling.", "The remaining notes are on the crystal's structure and ground state.", "With spin–orbit coupling a gap in r²SCAN is usually too narrow, so it needn't be nearer the real one than the gap without."], "caution": "Some of these results are doubtful; see the notes after them.", "structure": {"cell": {"a": 8.648, "b": 5.15, "c": 9.715}, "sites": [["Ba", "4c", 0.0069, 0.25, 0.184], ["Bi", "4c", 0.1936, 0.25, 0.562], ["B", "4c", 0.2987, 0.25, 0.9429], ["O", "4c", 0.311, 0.25, 0.0853], ["O", "4c", 0.4241, 0.25, 0.5839], ["O", "8d", 0.2066, 0.5141, 0.3771]], "relaxed_in": "r²SCAN", "starting_structure": "a calculated one from the Materials Project"}, "values": {"formation_energy_with_its_atom_put_in_its_element_eV": 5.54, "the_same_with_no_atom_moved_eV": 7.17, "element_as": "rhombohedral Bi (space group R-3m)", "change_of_net_moment_muB": 1.0}, "ground_state": {"method": "r²SCAN", "program": "dft", "energy_above_hull_meV_per_atom": 0, "magnetic_order": "none"}, "notes_on_the_results": {"notes": ["Relaxing moves the nearest atoms: 3 O by between 1.01 Å inwards and 0.32 Å outwards. That counts only the distance from the site, and the whole move is up to 1.83 Å. The distances that shorten by 0.4 Å or more, to under 3.6 Å, are 1 O–O from 3.07 to 1.43 Å, 1 Ba–O from 5.30 to 3.57 Å, 1 Bi–O from 3.41 to 2.99 Å, 1 B–O from 3.50 to 2.34 Å, 1 O–O from 3.07 to 2.26 Å, 1 B–O from 3.50 to 2.97 Å and 2 more, which may include new bonds.", "The crystal's gap in r²SCAN is 4.16 eV, and the vacancy leaves 1.0 electrons in it, about 0.4 eV above the valence band, and 1.0 empty states in it, about 2.0 eV above the valence band.", "Many real oxides, nitrides and halides trap a hole on one or two anions beside a cation's vacancy, and a functional without exact exchange tends to spread it. So such a vacancy's empty levels may lie much deeper in the gap, and nothing here shows that it is a shallow acceptor.", "A learned potential (PET-OMat) gave DFT its first guess. It also pushed the atoms around this vacancy to look for other minima, and the lowest that it reached in that way led DFT to a higher form. Seven further starting structures for DFT had a new bond between two of the vacancy's anions, or one anion moved into the empty site. One of the first kind gave the lowest form. Also relaxed: the same site from a pushed guess, 0.07 eV higher (its largest move is O's 1.24 Å, its shortest new contact is O–O at 1.34 Å and its highest filled level lies about 0.4 eV above the valence band); the same site from a starting structure with an anion in the empty site, 0.26 eV higher (its largest move is O's 3.18 Å, its shortest new contact is O–O at 1.33 Å and its highest filled level lies about 1.0 eV above the valence band); the same site from its first guess, 0.78 eV higher (its largest move is O's 1.08 Å, its shortest new contact is O–O at 1.50 Å and its highest filled level lies about 0.4 eV above the valence band); the same site from the undistorted crystal, 0.81 eV higher; the same site from a starting structure with bonded anions, 1.24 eV higher; the same site from a starting structure with bonded anions, 2.39 eV higher.", "The remaining notes are on the crystal's structure and ground state.", "Without spin–orbit coupling, a wide gap in r²SCAN of an oxide of Bi is typically within about 10% of the measured edge of absorption."]}, "run_times": {"this_property": ["The learned potential PET-OMat, relaxations of a supercell with a vacancy (83 atoms, 1 defect position): 1.7 min on 16 vCPUs (AMD EPYC).", "r²SCAN relaxation in a fixed cell, 21 runs (6 k-points): from 26 s (84 atoms, 6 steps) to 2.7 min (83 atoms, spin-polarised, 15 steps) on 16 vCPUs (AMD EPYC), summing to 32 min.", "r²SCAN single point, 24 runs: from 14 s (28 atoms, 36 k-points) to 66 s (83 atoms, 12 k-points, spin-polarised) on 16 vCPUs (AMD EPYC), summing to 16 min.", "r²SCAN single point (28 atoms, 18 k-points): 30 s on 4 vCPUs (AMD EPYC).", "Together these used 13 vCPU-hours.", "Its runs, timed or not, include those on the perfect crystal, but not any shared ones behind its element's energy."]}}